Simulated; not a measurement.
{"material": "amorphous Y₀.₉Nb₀.₁O₁.₆ on monolayer WSe₂", "family": "amorphous insulators on monolayer channels", "design": {"channel": "WSe2", "host": "Y", "guest": "Nb", "share": 0.1, "nitrogen": 0}, "what": "one periodic stack of amorphous Y₀.₉Nb₀.₁O₁.₆ and monolayer WSe₂, with two interfaces", "formula": "Nb4W12Y40H8O74Se24", "method": "A stack is periodic, with one perfect trigonal prismatic sheet of 12 formula units between the two faces of a film of the insulator. The film was melted and quenched alone by the learned potential PET-MAD, with every mass set to 25 u, and four hydrogens on each face, which extra anions balance (two H₂O in an oxide). Restraints kept it within 21 Å, the anions apart, and each hydrogen on an anion near its face. That potential, with D3's dispersion, laid the sheet on the film and set the stack's height. Then r²SCAN+rVV10 relaxed its atoms for up to about eight steps at Γ, and r²SCAN at one other k-point lined up the sheet and the film's middle by the potentials at their atoms. The insulator's edges are medians over 6 cells of the glass alone, which PET-MAD quenched and r²SCAN relaxed. They are from PBE0 with 1/ε∞ of exact exchange, in one snapshot of PET-MAD's zero-point and 300 K vibrations. The sheet is cut from the 2H crystal, as r²SCAN+rVV10 relaxes that. Its edges are the free sheet's in HSE06, each moved as spin–orbit coupling moves r²SCAN's. The code is our DFT code, but for the crystal, the spin–orbit shifts and the glass's ε∞, which are VASP's.", "check_against_measurements": {"summary": "This method failed its check, against 20 barriers for holes by photoemission on MoS₂ and WS₂ of one or more layers. A change of insulator was 1.31 eV off (root mean square), where 0.5 was allowed and predicting no change gives 1.28. The values were 1.0 eV off, and the worst, one each of TiO₂ and ZnO, 2.5 eV. Three changes of channel on silica were 0.95 eV off, against 0.57. Six conduction edges by internal photoemission were from 0.4 eV too low to 1.4 eV too high. These figures are from before hydrogen was tethered to the anions in the melt. The channel's gap, which the barrier for electrons subtracts, is unchecked, as are the density, the permittivity and the bonds.", "properties": {}}, "caveats": ["The barriers rest on the dipoles of the film's faces, which the potential and the assumed amount of hydrogen set, and the standard errors leave that out. The potential feels no long-range field, and nothing keeps a film unpolarised. So a stack's barriers are for the film's middle, between faces whose own can differ by 2 eV. An insulator that is grown on a sheet may meet it quite differently, and its screening of the sheet's gap isn't included.", "A stack has a gap if r²SCAN gives it over 0.3 eV at its one k-point. The others are averaged in, and the mean is unsound if they are the majority.", "By our own rule, a cell is partly crystallised if its cations' strongest Bragg peak is over half a perfect crystal's. Glassy ones have 0.15 to 0.4 of it, and some lie between.", "The hybrid's gaps of these glasses can miss those of real films by about 2 eV either way. Silica's is 9.9 eV against a measured 8.9 (Afanas'ev and Stesmans, 2000).", "The quick quench leaves defects in some films, such as molecules of water, or silicon with under four anions."], "this_stack": {"electron_barrier_ev": 2.658, "hole_barrier_ev": 1.279, "r2scan_gap_at_one_k_point_ev": 1.716}, "mean_of_all_stacks": {"electron_barrier_ev": 2.531, "hole_barrier_ev": 1.403, "percent_with_a_gap": 100.0}, "partly_crystallised": false, "strongest_bragg_peak_of_the_cations": 0.279, "closest_pair_across_without_hydrogen": {"atoms": "Se–O", "angstrom": 2.96}, "hydrogens_on_no_anion": 0, "oxygens_with_two_or_more_hydrogens": 0, "quench_ps": 15.0, "structure_from_learned_potential": {"lattice_angstrom": [[11.424, 0.0, 0.0], [-5.712, 9.894, 0.0], [0.0, 0.0, 24.767]], "sites_fractional": [["W", 0.1724, 0.6593, 0.0715], ["Se", 0.8361, 0.327, 0.0036], ["Se", 0.8372, 0.326, 0.1386], ["W", 0.3382, 0.9948, 0.0707], ["Se", 0.003, 0.6596, 0.0075], ["Se", 0.0025, 0.6569, 0.1378], ["W", 0.1698, 0.1628, 0.0693], ["Se", 0.8381, 0.8269, 0.0057], ["Se", 0.8365, 0.8269, 0.1395], ["W", 0.3376, 0.4951, 0.0694], ["Se", 0.0015, 0.1596, 0.003], ["Se", 0.0058, 0.1623, 0.1381], ["W", 0.5036, 0.8266, 0.0716], ["Se", 0.1696, 0.494, 0.0024], ["Se", 0.1713, 0.492, 0.1378], ["W", 0.5047, 0.3273, 0.0691], ["Se", 0.1688, 0.9921, 0.0039], ["Se", 0.1725, 1.0, 0.1367], ["W", 0.6699, 0.6595, 0.0716], ["Se", 0.3377, 0.3277, 0.0017], ["Se", 0.3386, 0.3291, 0.1351], ["W", 0.8386, 0.9946, 0.0719], ["Se", 0.506, 0.6627, 0.0035], ["Se", 0.5024, 0.6592, 0.1383], ["W", 0.6703, 0.1615, 0.0711], ["Se", 0.337, 0.8269, 0.0042], ["Se", 0.3372, 0.8277, 0.1385], ["W", 0.8332, 0.4901, 0.0717], ["Se", 0.5038, 0.1586, 0.0027], ["Se", 0.5033, 0.1619, 0.1376], ["W", 0.0032, 0.828, 0.0726], ["Se", 0.6719, 0.4949, 0.003], ["Se", 0.6673, 0.4913, 0.1381], ["W", 0.0035, 0.3268, 0.0704], ["Se", 0.672, 0.9944, 0.0055], ["Se", 0.6705, 0.9943, 0.1384], ["O", 0.5289, 0.9165, 0.7779], ["O", 0.7639, 0.7142, 0.6522], ["O", 0.7981, 0.5719, 0.2581], ["Y", 0.6427, 0.4523, 0.4871], ["O", 0.2596, 0.0059, 0.8724], ["Y", 0.7863, 0.7094, 0.7398], ["O", 0.4893, 0.3412, 0.8624], ["Y", 0.976, 0.0766, 0.4042], ["Y", 0.823, 0.3284, 0.3717], ["O", 0.6354, 0.933, 0.6684], ["O", 0.5863, 0.2566, 0.5299], ["Y", 0.2752, 0.5612, 0.6062], ["O", 0.8098, 0.8644, 0.4469], ["O", 0.241, 0.7236, 0.8407], ["O", 0.1228, 0.8387, 0.2426], ["Y", 0.5624, 0.9645, 0.5907], ["Y", 0.8877, 0.6571, 0.6013], ["Nb", 0.4163, 0.1721, 0.7018], ["Y", 0.0061, 0.6565, 0.2974], ["Y", 0.8334, 0.9548, 0.6467], ["O", 0.4486, 0.5893, 0.664], ["O", 0.4311, 0.3314, 0.4524], ["Y", 0.94, 0.5557, 0.8086], ["Y", 0.3423, 0.7667, 0.4942], ["O", 0.6478, 0.9819, 0.5036], ["Y", 0.3865, 0.121, 0.5036], ["O", 0.2884, 0.0737, 0.3458], ["O", 0.9145, 0.5524, 0.3735], ["Nb", 0.2193, 0.8384, 0.6167], ["O", 0.0677, 0.7567, 0.6667], ["O", 0.2151, 0.3235, 0.8027], ["O", 0.9873, 0.765, 0.784], ["O", 0.9267, 0.9377, 0.7184], ["O", 0.8661, 0.6082, 0.5004], ["O", 0.4614, 0.314, 0.7548], ["O", 0.3247, 0.0381, 0.7626], ["O", 0.1644, 0.2942, 0.4077], ["O", 0.519, 0.7792, 0.4373], ["O", 0.2347, 0.2286, 0.2521], ["O", 0.6497, 0.3226, 0.3098], ["Y", 0.229, 0.2319, 0.6175], ["O", 0.7748, 0.4188, 0.8631], ["Y", 0.016, 0.5419, 0.515], ["O", 0.0207, 0.3932, 0.3284], ["O", 0.8897, 0.4618, 0.6081], ["O", 0.2005, 0.7171, 0.3364], ["O", 0.8074, 0.1283, 0.4071], ["Y", 0.3371, 0.4181, 0.7234], ["O", 0.7555, 0.1735, 0.5869], ["O", 0.8153, 0.0771, 0.8022], ["O", 0.0095, 0.6746, 0.8857], ["O", 0.9892, 0.1401, 0.4904], ["O", 0.0077, 0.108, 0.6043], ["O", 0.2738, 0.5463, 0.4675], ["O", 0.5901, 0.1808, 0.8023], ["Y", 0.0392, 0.8798, 0.8623], ["Y", 0.2192, 0.8848, 0.3906], ["Y", 0.2961, 0.1856, 0.8218], ["O", 0.7415, 0.5005, 0.767], ["O", 0.3126, 0.5596, 0.3533], ["Y", 0.663, 0.3163, 0.6083], ["Y", 0.4752, 0.759, 0.7168], ["O", 0.6205, 0.2295, 0.4165], ["Y", 0.4669, 0.2558, 0.3704], ["O", 0.5854, 0.6205, 0.4977], ["O", 0.5735, 0.712, 0.2969], ["Y", 0.6882, 0.1005, 0.7391], ["O", 0.1723, 0.3813, 0.6621], ["Y", 0.1329, 0.5395, 0.3949], ["Y", 0.3992, 0.9522, 0.8334], ["Y", 0.5824, 0.0121, 0.4123], ["Y", 0.1978, 0.3296, 0.4961], ["O", 0.4339, 0.4125, 0.3373], ["Y", 0.0098, 0.1599, 0.7629], ["Y", 0.6777, 0.888, 0.8337], ["O", 0.5333, 0.9123, 0.888], ["O", 0.0814, 0.0407, 0.808], ["Y", 0.1317, 0.0168, 0.2867], ["Y", 0.0148, 0.976, 0.5262], ["O", 0.032, 0.1118, 0.3217], ["Y", 0.8976, 0.7147, 0.42], ["O", 0.5737, 0.166, 0.681], ["Y", 0.2091, 0.5061, 0.8283], ["O", 0.673, 0.5783, 0.3993], ["O", 0.1912, 0.6819, 0.5662], ["O", 0.88, 0.1637, 0.6964], ["O", 0.0687, 0.3865, 0.5515], ["O", 0.073, 0.9367, 0.4448], ["O", 0.22, 0.1775, 0.7082], ["Y", 0.4408, 0.5392, 0.4152], ["Nb", 0.6613, 0.8134, 0.4914], ["O", 0.0218, 0.4283, 0.7944], ["O", 0.769, 0.8484, 0.5594], ["Nb", 0.627, 0.3559, 0.8192], ["Y", 0.1855, 0.3337, 0.3219], ["Y", 0.1142, 0.9352, 0.7252], ["Y", 0.8383, 0.1952, 0.4979], ["O", 0.3438, 0.4328, 0.5695], ["O", 0.4469, 0.2933, 0.6437], ["O", 0.2246, 0.1487, 0.5363], ["O", 0.2772, 0.0126, 0.6555], ["O", 0.3326, 0.5839, 0.7627], ["O", 0.6726, 0.5014, 0.5777], ["O", 0.384, 0.9627, 0.451], ["Y", 0.5706, 0.6124, 0.593], ["Y", 0.4091, 0.7489, 0.3078], ["O", 0.4773, 0.9387, 0.3407], ["Y", 0.9589, 0.2979, 0.6269], ["O", 0.0134, 0.8229, 0.3419], ["O", 0.374, 0.9564, 0.5633], ["O", 0.0732, 0.8406, 0.57], ["O", 0.4819, 0.7493, 0.5595], ["O", 0.6347, 0.7429, 0.7695], ["O", 0.9379, 0.389, 0.4523], ["O", 0.8192, 0.83, 0.8767], ["O", 0.3342, 0.783, 0.6533], ["Y", 0.6331, 0.572, 0.3112], ["O", 0.1448, 0.7002, 0.4518], ["H", 0.3182, 0.2742, 0.2325], ["H", 0.1372, 0.8313, 0.2049], ["H", 0.759, 0.4743, 0.2608], ["H", 0.6197, 0.2579, 0.2808], ["H", 0.1783, 0.72, 0.8684], ["H", 0.779, 0.7667, 0.906], ["H", 0.5425, 0.9246, 0.9265], ["H", 0.9646, 0.6207, 0.9169]]}, "structure_after_r2scan": {"lattice_angstrom": [[11.424, 0.0, 0.0], [-5.712, 9.894, 0.0], [0.0, 0.0, 24.767]], "sites_fractional": [["W", 0.1587, 0.6967, 0.0724], ["Se", 0.8256, 0.3636, 0.005], ["Se", 0.8253, 0.3634, 0.1404], ["W", 0.3258, 0.0313, 0.0721], ["Se", 0.9915, 0.6987, 0.0068], ["Se", 0.991, 0.6945, 0.1401], ["W", 0.1595, 0.1984, 0.0726], ["Se", 0.8264, 0.8647, 0.0068], ["Se", 0.8252, 0.8631, 0.1416], ["W", 0.3258, 0.5303, 0.0719], ["Se", 0.9918, 0.1969, 0.0056], ["Se", 0.9941, 0.1985, 0.1409], ["W", 0.4943, 0.8646, 0.0721], ["Se", 0.158, 0.5299, 0.0047], ["Se", 0.1598, 0.5307, 0.1399], ["W", 0.4915, 0.3633, 0.0713], ["Se", 0.1574, 0.0298, 0.0054], ["Se", 0.16, 0.0326, 0.1402], ["W", 0.6593, 0.6968, 0.0731], ["Se", 0.3249, 0.3634, 0.004], ["Se", 0.3268, 0.3652, 0.1394], ["W", 0.8267, 0.0311, 0.0739], ["Se", 0.4939, 0.6968, 0.005], ["Se", 0.4916, 0.6968, 0.1399], ["W", 0.6589, 0.1975, 0.0727], ["Se", 0.3256, 0.864, 0.0049], ["Se", 0.3277, 0.8642, 0.1385], ["W", 0.8245, 0.5293, 0.0727], ["Se", 0.4925, 0.1963, 0.0041], ["Se", 0.4918, 0.198, 0.1397], ["W", 0.9923, 0.8641, 0.0742], ["Se", 0.6596, 0.5311, 0.0045], ["Se", 0.6564, 0.5281, 0.1395], ["W", 0.9921, 0.3636, 0.0728], ["Se", 0.6626, 0.0327, 0.0057], ["Se", 0.6589, 0.0309, 0.1405], ["O", 0.5297, 0.9046, 0.7775], ["O", 0.7655, 0.7052, 0.6514], ["O", 0.8133, 0.5969, 0.2527], ["Y", 0.6443, 0.4456, 0.4874], ["O", 0.2589, 0.9916, 0.8728], ["Y", 0.7888, 0.7003, 0.7382], ["O", 0.4896, 0.3284, 0.8625], ["Y", 0.9772, 0.0603, 0.4025], ["Y", 0.8224, 0.3184, 0.3715], ["O", 0.636, 0.9235, 0.6677], ["O", 0.5874, 0.2458, 0.5292], ["Y", 0.278, 0.5515, 0.6058], ["O", 0.8127, 0.8494, 0.4469], ["O", 0.2342, 0.708, 0.8408], ["O", 0.1404, 0.8386, 0.2387], ["Y", 0.5673, 0.9565, 0.5889], ["Y", 0.8895, 0.6479, 0.6], ["Nb", 0.417, 0.1608, 0.7007], ["Y", 0.0153, 0.6522, 0.2946], ["Y", 0.8346, 0.9451, 0.6462], ["O", 0.4501, 0.5781, 0.6635], ["O", 0.4287, 0.3195, 0.4535], ["Y", 0.9403, 0.5439, 0.8066], ["Y", 0.342, 0.7516, 0.4928], ["O", 0.6577, 0.9762, 0.5031], ["Y", 0.3874, 0.1082, 0.5037], ["O", 0.2951, 0.067, 0.3445], ["O", 0.9221, 0.5452, 0.3685], ["Nb", 0.2215, 0.827, 0.6156], ["O", 0.0687, 0.7464, 0.6657], ["O", 0.2145, 0.3105, 0.8015], ["O", 0.9903, 0.7534, 0.7827], ["O", 0.929, 0.9273, 0.7177], ["O", 0.872, 0.6002, 0.503], ["O", 0.4621, 0.3017, 0.7551], ["O", 0.3254, 0.0258, 0.7629], ["O", 0.1626, 0.2721, 0.4044], ["O", 0.5215, 0.7733, 0.4383], ["O", 0.2528, 0.2242, 0.2528], ["O", 0.6556, 0.3359, 0.312], ["Y", 0.2303, 0.224, 0.6162], ["O", 0.7751, 0.4093, 0.8625], ["Y", 0.0174, 0.5282, 0.5155], ["O", 0.0164, 0.3733, 0.3279], ["O", 0.8936, 0.4524, 0.6055], ["O", 0.2062, 0.6999, 0.3311], ["O", 0.8108, 0.1185, 0.4069], ["Y", 0.3393, 0.4069, 0.7226], ["O", 0.7599, 0.1639, 0.5861], ["O", 0.8147, 0.0615, 0.8009], ["O", 0.999, 0.6556, 0.8868], ["O", 0.9988, 0.131, 0.4879], ["O", 0.0091, 0.0978, 0.6038], ["O", 0.2755, 0.5364, 0.4632], ["O", 0.5905, 0.1684, 0.8028], ["Y", 0.0391, 0.8643, 0.8601], ["Y", 0.2428, 0.8762, 0.3843], ["Y", 0.2964, 0.1724, 0.821], ["O", 0.7417, 0.4894, 0.7664], ["O", 0.3052, 0.5378, 0.3499], ["Y", 0.6668, 0.3063, 0.6072], ["Y", 0.4754, 0.7481, 0.7154], ["O", 0.6191, 0.2139, 0.4144], ["Y", 0.4664, 0.2486, 0.3732], ["O", 0.587, 0.6117, 0.4967], ["O", 0.5776, 0.6912, 0.3312], ["Y", 0.6892, 0.0882, 0.738], ["O", 0.175, 0.3713, 0.6612], ["Y", 0.1298, 0.5251, 0.3929], ["Y", 0.3974, 0.9377, 0.8321], ["Y", 0.5871, 0.0026, 0.4147], ["Y", 0.213, 0.3207, 0.4914], ["O", 0.4471, 0.4073, 0.3358], ["Y", 0.0105, 0.1458, 0.7614], ["Y", 0.6766, 0.8738, 0.8327], ["O", 0.5277, 0.8904, 0.8876], ["O", 0.0816, 0.0274, 0.8077], ["Y", 0.1385, 0.0086, 0.2865], ["Y", 0.0195, 0.9675, 0.5255], ["O", 0.0271, 0.0937, 0.318], ["Y", 0.9226, 0.7075, 0.4232], ["O", 0.5771, 0.1582, 0.6809], ["Y", 0.2074, 0.492, 0.8259], ["O", 0.687, 0.554, 0.4047], ["O", 0.1941, 0.6709, 0.5645], ["O", 0.8811, 0.1521, 0.6954], ["O", 0.0671, 0.3703, 0.5487], ["O", 0.0783, 0.9291, 0.4446], ["O", 0.2209, 0.1652, 0.7079], ["Y", 0.4595, 0.5509, 0.4082], ["Nb", 0.6669, 0.8047, 0.4917], ["O", 0.0205, 0.4157, 0.7919], ["O", 0.7724, 0.839, 0.5593], ["Nb", 0.6263, 0.3436, 0.8187], ["Y", 0.1793, 0.3172, 0.3207], ["Y", 0.117, 0.9242, 0.7239], ["Y", 0.8512, 0.1883, 0.4976], ["O", 0.3463, 0.4241, 0.5684], ["O", 0.4468, 0.2828, 0.6438], ["O", 0.2286, 0.1393, 0.5364], ["O", 0.2817, 0.0003, 0.656], ["O", 0.3345, 0.5729, 0.762], ["O", 0.6741, 0.4913, 0.5781], ["O", 0.3869, 0.9495, 0.4527], ["Y", 0.572, 0.6025, 0.5923], ["Y", 0.4167, 0.7329, 0.3123], ["O", 0.4579, 0.9157, 0.3468], ["Y", 0.9619, 0.2878, 0.626], ["O", 0.0287, 0.8163, 0.3405], ["O", 0.3775, 0.9476, 0.5644], ["O", 0.0783, 0.8315, 0.5692], ["O", 0.4843, 0.7407, 0.5585], ["O", 0.6363, 0.7323, 0.768], ["O", 0.9362, 0.3808, 0.4504], ["O", 0.8194, 0.8146, 0.8763], ["O", 0.3317, 0.7665, 0.6531], ["Y", 0.6566, 0.5568, 0.3192], ["O", 0.1404, 0.6897, 0.4478], ["H", 0.3497, 0.2789, 0.2553], ["H", 0.2193, 0.8526, 0.2192], ["H", 0.7769, 0.512, 0.2336], ["H", 0.6338, 0.2886, 0.278], ["H", 0.175, 0.7026, 0.8702], ["H", 0.7741, 0.7346, 0.8985], ["H", 0.5099, 0.8733, 0.9257], ["H", 0.9307, 0.5862, 0.9093]]}, "definitions": "The barrier for holes is the channel's valence edge less the insulator's, and that for electrons is the insulator's conduction edge less the channel's. By our own rule, the glass's valence edge passes over one filled level for every 20 anions, which in oxides usually puts it 0.2 to 0.7 eV under the highest, and with nitrogen can put it further. Its conduction edge passes over up to as many empty levels that are spread over fewer than ten atoms.", "run_times": ["r²SCAN and HSE06 on the channel in our DFT code, 2 runs (3 to 12 atoms): 24 to 45 s each on 16 vCPUs (AMD EPYC, Intel Xeon).", "melt, quench and vibrations of the glass with PET-MAD, 6 runs (99 atoms): 1,892 to 1,961 s each on 4 vCPUs (AMD EPYC).", "r²SCAN relaxation of the glass in our DFT code, 6 runs (99 atoms): 139 to 394 s each on 16 vCPUs (AMD EPYC).", "levels of the glass in our DFT code, once with HSE06 and twice with dielectric-dependent PBE0, 6 runs (99 atoms): 186 to 513 s each on 16 vCPUs (AMD EPYC).", "melt and quench of the film with PET-MAD, 16 runs (126 atoms): 1,921 to 4,593 s each on 4 vCPUs (AMD EPYC).", "relaxation of the sheet on the film with PET-MAD and D3, 16 runs (162 atoms): 393 to 769 s each on 4 vCPUs (AMD EPYC, Intel Xeon).", "r²SCAN+rVV10 relaxation of the stack in our DFT code, 15 runs (162 atoms): 89 to 144 s each on 16 vCPUs (AMD EPYC, Intel Xeon).", "r²SCAN+rVV10 relaxation of the stack in our DFT code, with no result as it stopped with an error, 2 runs: 157 to 203 s each on 16 vCPUs (AMD EPYC)."]}